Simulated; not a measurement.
{"formula": "YTe", "space_group": "P6_3/mmc", "property": "relaxed structure and formation energy", "method": {"name": "r²SCAN+rVV10", "program": "dft"}, "notes": ["A learned potential took the relaxation's first steps, and DFT finished it. No distortion of lower symmetry was looked for, except any that an order of spins or orbitals brings, so the crystal may be unstable against one.", "The values with spin–orbit coupling rest on a further run, with no atom moved. All the others leave it out.", "The hull is built from a list of measured and predicted phases of these elements, in the same method. Most of those were relaxed by a learned potential and then loosely by DFT, which in a few left the potential's cell as it was.", "In our tests the cohesive energies of 22 transition metals missed by 0.4 eV per atom on average, and a compound carries its elements' errors in proportion.", "The states at the Fermi level are averaged over about 0.1 eV.", "The formation energy is relative to hcp Y (ferromagnetic in r²SCAN+rVV10, unlike the real metal; the moments lower that metal by about 40 meV per Y atom) and trigonal Te."], "values": {"formation_energy_eV_per_atom": -1.559, "energy_above_hull_meV_per_atom": 19, "cohesive_energy_eV_per_atom": 4.98, "band_gap_eV": 0.0, "states_at_fermi_level_per_eV_per_atom": 0.63, "unenhanced_sommerfeld_coefficient_mJ_per_K2_per_mol_of_atoms": 1.48, "density_g_per_cm3": 6.13, "volume_Å3_per_atom": 29.31, "magnetic_order": "none", "formation_energy_with_spin_orbit_eV_per_atom": -1.55, "band_gap_with_spin_orbit_eV": 0.0, "states_at_fermi_level_with_spin_orbit_per_eV_per_atom": 0.63, "dimensions_of_bonding": 3, "is_polar": false, "nearest_neighbours_Å": {"Y–Te": 3.09}, "neighbours": {"Y": "6 Te at 3.09 Å [YTe₆ octahedron, angles 87 to 93°]", "Te": "6 Y at 3.09 Å"}, "shortest_distances_of_other_pairs_Å": {"Y–Y": 3.76}, "lowest_mixture_of_other_formulas": [{"formula": "Y5Te6", "space_group": "C2/m", "share_of_atoms": 0.688, "formation_energy_eV_per_atom": -1.663, "structure_is_from": "Alexandria"}, {"formula": "Y3Te2", "space_group": "Pnma", "share_of_atoms": 0.312, "formation_energy_eV_per_atom": -1.281, "structure_is_from": "Alexandria"}], "energy_above_that_mixture_meV_per_atom": -15}, "measured": ["Measured on TeY (Fm-3m): band gap 0 eV (a metal, no gap).", "Measured on YTe (Fm-3m): volume 28.57 Å³/atom (diffraction)."], "structure": {"cell": {"a": 4.241, "c": 7.526}, "sites": [["Y", "2a", 0, 0, 0], ["Te", "2c", "1/3", "2/3", 0.25]], "relaxed_in": "r²SCAN+rVV10", "before_relaxation": {"source": "a calculated one from the Alexandria database", "space_group": "P6_3/mmc", "cell": {"a": 4.211, "c": 7.725}, "sites": [["Y", "2a", 0, 0, 0], ["Te", "2c", "1/3", "2/3", 0.25]]}}, "notes_on_the_results": {"notes": ["Through its 6 Te, Y shares faces with 2 Y, edges with 6 Y, and corners with 12 Y (Y–Te–Y 133°).", "The crystal lies 19 meV per atom above another structure of this formula, one built by analogy with a form of ScTe, in space group P6_3/mmc too but with its atoms arranged differently. That structure has a formation energy of −1.578 eV per atom and 29.0 Å³ per atom, and is listed with 8 atoms in its primitive cell. On its own mesh of k-points, that structure's gap is zero in r²SCAN+rVV10.", "Another structure of this formula, a measured one (COD 9008769) in space group Fm-3m, lies 16 meV per atom above the crystal.", "The relaxed crystal is itself among the listed phases, one built by analogy with a form of TmTe.", "Weak moments appear on a coarse mesh of k-points, but not on the finest."], "on_the_method": {"known_error": "On compounds with a large volume per atom in our tests, it missed measured formation enthalpies by 0.06 eV per atom and volumes by 1.7% on average. Its competing phases and elements may have used any of our builds. Put on one zero, their energies agreed within 0.13 meV per atom in nine of ten, but about one magnetic run in fifty ended in another state."}}, "run_times": {"relaxation_and_ground_state": ["The learned potential PET-MAD, first guess at the structure, which DFT may not use (4 atoms): 19 s on 4 vCPUs (AMD EPYC).", "r²SCAN+rVV10 single point, 10 runs: from 7 s (4 atoms, 81 k-points, spin-polarised) to 20 s (4 atoms, 405 k-points, spin-polarised, light settings) on 4 vCPUs (Intel Xeon), summing to 2.2 min.", "r²SCAN+rVV10 single point, 2 runs (8 atoms, 250 k-points, spin-polarised, light settings): 8 to 12 s each on 16 vCPUs (Intel Xeon).", "r²SCAN+rVV10 relaxation, 4 runs (4 atoms, spin-polarised): from 4 s (405 k-points, 4 steps) to 23 s (2,304 k-points, 5 steps) on 16 vCPUs (Intel Xeon), summing to 50 s.", "r²SCAN+rVV10 single point with band energies (4 atoms, 486 k-points, bands at 168 k-points): 17 s on 4 vCPUs (Intel Xeon).", "r²SCAN+rVV10 single point with density of states (4 atoms, 1,568 k-points): 18 s on 4 vCPUs (Intel Xeon).", "r²SCAN+rVV10+SOC single point with density of states (4 atoms, 1,568 k-points): 14 s on 16 vCPUs (Intel Xeon).", "Together these used 35 vCPU-minutes."]}}